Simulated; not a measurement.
{"formula": "Nb2Se9", "space_group": "C2/c", "property": "electronic permittivity and Born charges", "method": {"name": "HSE06 perturbation theory, with the ions held, on the structure from r²SCAN+rVV10", "program": "dft", "known_error": "In our tests of HSE06 on 19 crystals without moments, the electronic permittivity was typically 2% from the measured one, and at worst 35% too low."}, "notes": ["The indices and the reflectance, at normal incidence, hold well below the gap and above the vibrations, and the polarisability is by Clausius and Mossotti's relation. A single permittivity is a mean over directions, and the single index and the reflectance follow from the mean electronic permittivity. The principal indices are listed lowest first, and the birefringence is their spread.", "Tensors have x along a and y in the plane of a and b, and a Born tensor is that of the atom at its site's listed position, with a row for each direction of the field. An element's sites are numbered in the structure's order.", "The structure's stability wasn't tested in HSE06."], "caution": "Some of these results are doubtful; see the notes after them.", "values": {"electronic_permittivity": 7.71, "refractive_index": 2.78, "principal_refractive_indices": [2.461, 2.712, 3.12], "birefringence": 0.659, "reflectance_below_the_gap": 0.221, "electronic_polarisability_Å3_per_formula_unit": 47.1, "electronic_permittivity_tensor": [[7.84, 0, 0.96], [0, 6.06, 0], [0.96, 0, 9.24]], "born_charges_e": [{"site": "Nb", "mean": 1.09, "tensor": [[1.97, 0.14, 0.48], [0.52, 0.38, 0.21], [0.75, 0.16, 0.94]]}, {"site": "Se1", "mean": 0.48, "tensor": [[-0.34, 0, -1.52], [0, -1.13, 0], [-2.01, 0, 2.91]]}, {"site": "Se2", "mean": -0.71, "tensor": [[-0.69, 0.23, 0.77], [0.32, 0.46, 0.16], [0.84, 1.07, -1.91]]}, {"site": "Se3", "mean": -0.48, "tensor": [[-0.86, -0.36, -0.21], [0.07, -0.09, -0.03], [-0.15, -0.04, -0.49]]}, {"site": "Se4", "mean": -0.06, "tensor": [[-0.31, 0.23, -0.18], [0.25, -0.05, -0.67], [-0.41, -0.47, 0.17]]}, {"site": "Se5", "mean": -0.08, "tensor": [[0.06, 0.06, -0.09], [-0.07, -0.13, 0.34], [-0.03, 0.07, -0.16]]}]}, "structure": {"cell": {"a": 10.929, "b": 12.786, "c": 8.191, "beta": 94.77}, "sites": [["Nb", "8f", 0.1312, 0.2316, 0.4139], ["Se", "4e", 0, 0.0813, 0.25], ["Se", "8f", 0.0591, 0.1474, 0.9588], ["Se", "8f", 0.1042, 0.3062, 0.1011], ["Se", "8f", 0.1621, 0.3488, 0.6791], ["Se", "8f", 0.2343, 0.4187, 0.4439]], "relaxed_in": "r²SCAN+rVV10", "starting_structure": "a guess, made by putting other elements into another crystal's structure, and relaxing or resizing it with learned potentials"}, "ground_state": {"method": "r²SCAN+rVV10", "program": "dft", "energy_above_hull_meV_per_atom": 0, "magnetic_order": "none"}, "notes_on_the_results": {"notes": ["Where the gap without exact exchange is narrow or closed, as it is here, HSE06's electronic permittivity can be far off.", "The remaining notes are on the crystal's structure and ground state.", "At its size, the gap in r²SCAN+rVV10 is typically 20 to 40% too narrow, by our tests, and can be under half the real one."]}, "run_times": {"this_property": ["HSE06 single point (22 atoms, 16 k-points): 30 s on 16 vCPUs (AMD EPYC).", "HSE06 DFPT permittivity and Born charges with their ground state (22 atoms, 16 k-points, further k-points of its own for the field's response): 8.3 min on 32 vCPUs (Intel Xeon).", "Together these used 4.6 vCPU-hours."]}}